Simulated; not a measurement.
{"formula": "MgGa6Al", "space_group": "P4/mmm", "property": "Bader charges", "method": {"name": "r²SCAN, with Bader's analysis of the density", "program": "our DFT code", "known_error": "In our tests on over 100 crystals, our DFT code's and VASP's mean charges of an element differed by 0.01 e in the median, and by about 0.3 e at most, in perchlorates, where our DFT code's match a calculation with all the electrons."}, "notes": ["Sites are numbered by element in the order of the structure's list, and are given only where an element's atoms differ by 0.05 e or more.", "A Bader charge is not an oxidation state: in a salt it's usually smaller, and in an alloy it also counts how the atoms share the space.", "Our own script averages the atoms' charges, and gives any maximum of the density on a bond between two like atoms of a non-metal or metalloid to those atoms.", "Electrons between the atoms, as in an electride, count as an atom's unless the density has a maximum there."], "values": {"mean_charges_e": {"Mg": 1.51, "Ga": -0.45, "Al": 1.18}, "charges_of_unlike_sites_e": {"Ga1": -0.71, "Ga2": -0.31}, "mean_basin_volumes_Å3": {"Mg": 8.5, "Ga": 21.9, "Al": 11.8}}, "structure": {"cell": {"a": 4.037, "c": 9.305}, "sites": [["Mg", "1a", 0, 0, 0], ["Ga", "2h", 0.5, 0.5, 0.1311], ["Ga", "4i", 0, 0.5, 0.3079], ["Al", "1b", 0, 0, 0.5]], "relaxed_in": "r²SCAN", "starting_structure": "a calculated one from the Alexandria database"}, "ground_state": {"method": "r²SCAN", "program": "our DFT code", "energy_above_hull_meV_per_atom": 84, "magnetic_order": "none"}, "notes_on_the_results": {"notes": ["The remaining notes are on the crystal's structure and ground state.", "The crystal's relaxation began in space group C2/m with 8 atoms in the primitive cell, and ended within 0.03 Å of the higher symmetry of space group P4/mmm."]}, "run_times": {"this_property": ["Our DFT code, r²SCAN single point with Bader charges (8 atoms, 588 k-points): 11 s on 16 vCPUs (Intel Xeon)."]}}